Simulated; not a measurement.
{"formula": "HfNiRhAu", "space_group": "Pmmm", "property": "Mössbauer parameters", "of": {"nucleus": "197Au"}, "method": {"name": "r²SCAN", "program": "dft", "known_error": "Those of linear gold(I) were 11 to 38% too small, and those of square-planar gold(III) up to 1.9 mm/s off, most of all where the measured one is near zero."}, "notes": ["Spin–orbit coupling is left out, which can move the gradients at and beside Hf and Au. In our tests it moved some heavy elements' by next to nothing, and Bi's in Bi₂Se₃ by over half.", "The line was fitted to shifts from −1.47 to +2.45 mm/s, so one outside that range may be further off."], "structure": {"cell": {"a": 3.726, "b": 3.911, "c": 4.14}, "sites": [["Hf", "1a", 0, 0, 0], ["Ni", "1d", 0.5, 0, 0.5], ["Rh", "1f", 0.5, 0.5, 0], ["Au", "1g", 0, 0.5, 0.5]], "relaxed_in": "r²SCAN", "starting_structure": "a calculated one from the Alexandria database"}, "values": {"sites": {"Au": {"isomer_shift_mm_per_s": null, "quadrupole_splitting_mm_per_s": 1.12, "Vzz_1e21_V_per_m2": 10.5, "asymmetry": 0.27, "Vzz_axis": "along b"}}}, "ground_state": {"method": "r²SCAN", "program": "dft", "energy_above_hull_meV_per_atom": 0, "magnetic_order": "none"}, "notes_on_the_results": {"notes": ["The parameters are for atoms at rest. Velocities are for the γ ray of 77.3 keV. The splitting has the sign of eQVzz, for the ground level's tabulated quadrupole moment Q of +547 mb (Stone, IAEA, INDC(NDS)-0833, 2021).", "At Au the isomer shift comes out as +3.69 mm/s.", "By Löwdin's projections in the DFT code, Au's d orbitals hold 9.52 electrons, and dxy + dx²−y² − (dxz + dyz)/2 − dz² is +0.02, with z along the axis of Vzz. These counts move charge from anions to cations, so they compare only between sites with like neighbours, and to about 0.03 electron. A positive imbalance makes Vzz more positive, but uneven p orbitals, which aren't counted, often outweigh it.", "The isomer shift is against a source in Pt, from the density at the nucleus by a straight line that is fitted to the measured shifts of 12 sites. It misses those by nearly a fifth of their range, so the shift isn't given as a value."]}, "run_times": {"this_property": ["r²SCAN single point with electric field gradients (4 atoms, 15,960 k-points): 58 s on 16 vCPUs (Intel Xeon).", "r²SCAN single point with electric field gradients on a coarser k-mesh as a check (4 atoms, 6,300 k-points): 56 s on 4 vCPUs (Intel Xeon).", "r²SCAN single point (4 atoms, 3,432 k-points): 44 s on 4 vCPUs (AMD EPYC).", "Together these used 22 vCPU-minutes."]}}